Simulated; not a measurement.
{"formula": "Br", "space_group": "Cmce", "property": "refractive index and optical absorption", "method": {"name": "r²SCAN+rVV10 by independent particles, moved to HSE06's gap, without excitons, local fields, phonons or spin–orbit coupling", "program": "dft", "known_error": "In our tests on three crystals of molecules or rare-gas atoms the refractive index was 6 to 9% too high, partly because their relaxed cells are denser than the measured ones."}, "notes": ["Local fields, which are strong in a molecule or a molecular ion, would lower the index most along its bonds, and can halve the birefringence.", "The onsets rest on HSE06's gap, which is too narrow in such crystals, and leave out excitons, which lower a real edge and so take back much of that error, or reverse it. In our two tests, that gap lay 0.3 and 0.4 eV above the measured edge of absorption."], "caution": "The crystal's structure or ground state is in some doubt; see the notes after the results.", "values": {"refractive_index_at_long_wavelengths": 2.5, "electronic_permittivity": 6.26, "refractive_index_at_589_nm": 2.87, "refractive_index_at_589_nm_by_polarisation": {"along a": 1.7, "along b": 2.85, "along c": 3.69}, "birefringence_at_long_wavelengths": 1.45, "birefringence_at_589_nm": 1.988, "abbe_number": null, "onset_of_direct_absorption_at_1_per_μm_eV": 2.88, "onset_above_band_gap_eV": 0.36, "onset_of_direct_absorption_at_10_per_μm_eV": 3.04, "direct_absorption_at_589_nm_per_μm": 0, "efficiency_of_an_ideal_solar_cell_0.5_μm_thick_by_direct_absorption_percent": 5.8}, "structure": {"cell": {"a": 6.752, "b": 4.168, "c": 8.669}, "sites": [["Br", "8f", 0, 0.1454, 0.1167]], "relaxed_in": "r²SCAN+rVV10", "starting_structure": "a measured one from the Crystallography Open Database"}, "ground_state": {"method": "r²SCAN+rVV10", "program": "dft", "energy_above_hull_meV_per_atom": 0, "magnetic_order": "none"}, "notes_on_the_results": {"notes": ["Every transition is moved up by 0.92 eV, which makes the least direct gap 2.57 eV, as in HSE06. The band gap in HSE06 is 2.51 eV, and without phonons nothing is absorbed between the two.", "The transition across r²SCAN+rVV10's least direct gap, at Γ, is forbidden or nearly so: its Kane energy 2|p|²/m is under 0.01 eV. The first transition at that point whose mean Kane energy is 1 eV or more lies 1.34 eV higher.", "Direct absorption that is under 1 per μm, but can still matter in a thick piece, begins at the least direct gap of 2.57 eV.", "Some polarisation reaches 1 per μm at 2.84 eV, and at 2.99 eV all of them do, a spread of 0.15 eV. By axis, it is first reached at 2.84 eV along a, 2.85 eV along b and 2.99 eV along c.", "Up to 10 eV, the mean ε₂, smoothed by 0.1 eV, has peaks of 21 at 3.2 eV, 2.4 at 6.6 eV and 2.3 at 8.0 eV.", "The mean index rises by 0.4481 from 656 to 486 nm, for an Abbe number of 4.2, which doesn't count, since the crystal absorbs at or near those wavelengths.", "Sunlight (AM1.5G) offers 6.0 mA/cm² above the band gap of 2.51 eV, of which a film 500 nm thick on a mirror, with no reflection at its front, absorbs 2.9 by direct transitions. With only the radiative loss of a perfect absorber with that gap, a film's efficiency would be 5.8%.", "The remaining notes are on the crystal's structure and ground state.", "Its volume ends 5% smaller and its cell's b ends 7% shorter than in the measured structure from which it began. The calculation leaves out thermal and zero-point expansion.", "Learned potentials relaxed some other structures of this formula and put them higher, and DFT didn't calculate them, so one may still be lower.", "In our tests on crystals of molecules, so narrow a gap in r²SCAN+rVV10 was typically 25 to 40% narrower than HSE06's, which may itself be too narrow."]}, "run_times": {"this_property": ["HSE06 single point with band energies (4 atoms, 108 k-points, bands at 8 k-points): 9 s on 16 vCPUs (AMD EPYC).", "r²SCAN+rVV10 single point with independent-particle optics (4 atoms, 144 k-points, 37 bands, k·p interpolation between the k-points): 23 s on 4 vCPUs (AMD EPYC).", "r²SCAN+rVV10 single point with independent-particle optics (4 atoms, 144 k-points, 1 k-point for the optics, 9 empty bands): 8 s on 4 vCPUs (AMD EPYC).", "Together these used 4.5 vCPU-minutes."]}}